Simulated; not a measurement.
{"formula": "CsLaHgCl6", "space_group": "P-31c", "property": "Bader charges", "method": {"name": "r²SCAN+rVV10, with Bader's analysis of the density", "program": "our DFT code", "known_error": "In our tests on over 100 crystals, our DFT code's and VASP's mean charges of an element differed by 0.01 e in the median, and by about 0.3 e at most, in perchlorates, where our DFT code's match a calculation with all the electrons."}, "notes": ["A Bader charge is not an oxidation state: in a salt it's usually smaller, and in an alloy it also counts how the atoms share the space.", "Our own script averages the atoms' charges, and gives any maximum of the density on a bond between two like atoms of a non-metal or metalloid to those atoms.", "The values leave out spin–orbit coupling.", "The remaining notes are on the crystal's structure and ground state.", "The gap of a halide in r²SCAN+rVV10 is typically 25 to 35% too narrow, by our tests."], "structure": {"cell": {"a": 7.12, "c": 14.842}, "sites": [["Cs", "2b", 0, 0, 0], ["La", "2c", "1/3", "2/3", 0.25], ["Hg", "2d", "2/3", "1/3", 0.25], ["Cl", "12i", 0.012, 0.3857, 0.6423]], "relaxed_in": "r²SCAN+rVV10", "starting_structure": "a calculated one from the Alexandria database"}, "values": {"mean_charges_e": {"Cs": 0.9, "La": 2.13, "Hg": 0.97, "Cl": -0.67}, "mean_basin_volumes_Å3": {"Cs": 39.9, "La": 21.0, "Hg": 19.9, "Cl": 35.4}}, "ground_state": {"method": "r²SCAN+rVV10", "program": "our DFT code", "energy_above_hull_meV_per_atom": 107, "magnetic_order": "none"}, "notes_on_the_results": {"notes": ["The basins leave out 10% of the cell, where the density is under 0.001 electrons per bohr³."]}, "run_times": {"this_property": ["Our DFT code, r²SCAN+rVV10 single point with Bader charges (18 atoms, 75 k-points): 19 s on 16 vCPUs (Intel Xeon)."]}}